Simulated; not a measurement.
{"formula": "CsCuS4", "space_group": "P2_12_12_1", "property": "point defect", "of": {"defect": "Se on S's site", "site": ["S", "4a", 0.1818, 0.9007, 0.0963]}, "method": {"name": "r²SCAN+rVV10 supercell at one k-point, searched from several starting structures in PBEsol, corrected for its size, and set against HSE06's band edges", "program": "VASP 6.6.1, with our DFT code for the band edges and the permittivity, and pydefect 0.10.1 for the correction"}, "notes": ["Charges from +2 to −4 were calculated, in a supercell of 48 atoms whose images lie 10.2 Å apart. There, at one mean-value k-point, away from Γ, VASP relaxed 25 defect structures with PBEsol, and then, with r²SCAN+rVV10, the best at each charge that the defect held. A relaxation stops, often at its first step in the second functional, once it is predicted to gain under 4 meV more in the first or 8 meV in the second, and that gain is counted. One that runs out of steps may have up to 50 meV left. The size correction (after Kumagai and Oba) uses a static permittivity of 5.4 to 8.6 by axis. Of three sites it is on the one that is lowest at a charge of 0, by 0.05 and 0.06 eV in PBEsol. Its other charges were started only there, and on another site its levels may differ. Of the four sites that S has, only three were calculated.", "An electron that might trap itself beside it wasn't sought. Only the nearest neighbours are listed, so longer bonds may be left out.", "The remaining notes are on the crystal's structure and ground state.", "r²SCAN+rVV10 puts Cu's and Ag's filled d levels too high, so such a compound's gap is typically 0.6 to 1.1 eV too narrow, and can close."], "caution": "Some of these results are doubtful; see the notes after them.", "values": {"stable_charges": null, "transition_levels": null, "formation_energy_with_fermi_level_at_valence_band_top_eV": null, "formation_energy_with_fermi_level_in_mid_gap_eV": null}, "structure": {"cell": {"a": 5.208, "b": 8.713, "c": 13.472}, "sites": [["Cs", "4a", 0.1633, 0.0713, 0.3353], ["Cu", "4a", 0.0338, 0.1423, 0.0623], ["S", "4a", 0.0682, 0.568, 0.9239], ["S", "4a", 0.1212, 0.706, 0.5926], ["S", "4a", 0.1506, 0.3597, 0.8486], ["S", "4a", 0.1818, 0.9007, 0.0963]], "relaxed_in": "r²SCAN+rVV10", "starting_structure": "a measured one from the Crystallography Open Database"}, "ground_state": {"method": "r²SCAN+rVV10", "program": "our DFT code", "energy_above_hull_meV_per_atom": 5, "magnetic_order": "none"}, "notes_on_the_results": {"notes": ["The band edges are HSE06's, by our DFT code, 2.8 eV apart. Aligned by the mean electrostatic potential, HSE06's valence-band top lies 0.55 eV below r²SCAN+rVV10's, and its conduction-band bottom 0.31 eV above r²SCAN+rVV10's, whose gap is 1.99 eV with the supercell's settings. Unless it is said below, a deep level stays put while those edges move, so its depth changes by that edge's shift.", "The defect's levels aren't settled, since at a charge of −2, −3 and −4 the whole cell rearranged. Started from the same rearrangement, the perfect supercell gains nothing that matters in PBEsol, so the rearrangement is the defect's own, and reaches too far for this cell.", "The study goes on without counting those runs of the defect, so none of the numbers below is settled. That leaves no calculated state at a charge of −3 and −4, though one there may be stable. It may lie far lower, so any formation energy below may be far too high, and any charge beyond those that were calculated is a guess. As the Fermi level rises through the gap, the defect's charge goes from 0 to −1, then −2. (0/−1) lies 1.82 eV above the valence-band top and 1.03 eV below the conduction-band bottom. (−1/−2) lies 2.20 eV above the valence-band top and 0.64 eV below the conduction-band bottom. But one of the defect's orbitals is on the border between those that move with their band edge and those that don't, which leaves its donor level (between 2.41 and 2.85 eV below the conduction-band bottom) unsettled.", "At a charge of 0, it has 1 S at 2.23 Å and 1 Cu at 2.44 Å, where S had 1 S at 2.05 Å and 1 Cu at 2.29 Å. At a charge of −1, with one unpaired electron and 64% of the atoms' spin on two S, it has 1 S at 2.21 Å and 1 Cu at 2.44 Å, where S had 1 S at 2.05 Å and 1 Cu at 2.29 Å. At a charge of −2, it has 1 S at 2.20 Å and 1 Cu at 2.43 Å, where S had 1 S at 2.05 Å and 1 Cu at 2.29 Å.", "Formation energy, not settled: 0.09 eV with the Fermi level in mid-gap (0.09 eV at the valence-band top and −1.58 eV at the conduction-band bottom), under the conditions of growth that favour the defect most, with chemical potentials, counted from the elements at 0 K, of −0.02 eV for Se and −0.05 eV for S, in equilibrium with solid Cs₂S₅ from the Materials Project, solid CuS₂ from the Materials Project, solid CsCu₃S₃ from Alexandria and solid CsSe₄ from the Materials Project. Where the energy is below zero, the defect would form until it had moved the Fermi level. These energies put the crystal 5 meV per atom above its competing phases of other formulas, which is within the functional's error, so it is taken as level with them, which narrows the chemical potentials' range or fixes them.", "At a charge of −1 the defect can capture a hole from the valence-band top, which frees 1.82 eV. Its luminescence isn't settled, since its levels aren't, so these numbers are only for information. The atoms then move, by 5.0 amu^½ Å in mass-weighted distance, and give 0.68 eV to phonons, so the emission peaks at 1.15 eV. By the forces that set off that motion, the phonons' mean energy is 17 meV, and so the Huang–Rhys factor is 39. That makes the band 0.25 eV wide at half its height in the cold, and 0.45 eV at 300 K. The two states' parabolas cross 0.49 eV up, which is the classical barrier to capture without light. Any error in HSE06's gap passes into these energies.", "At a charge of −2, −3 and −4 at least one starting structure didn't settle, or rearranged the whole cell, and is left out.", "These further numbers aren't settled. States at a charge of −2, −3 and −4 aren't counted, since the whole cell rearranged. If they are counted, then by r²SCAN+rVV10's own states, at +2, +1, 0, −1, −2, −3 and −4, (0/−2) lies 1.25 eV below the conduction-band bottom, (−2/−4) lies 0.82 eV below the conduction-band bottom and the uncounted state at a charge of −3 misses being stable by 0.37 eV."], "on_the_method": {"known_error": "This sort of defect wasn't checked systematically, but donors' levels deeper than 0.1 eV were 0.4 eV from measured ones on average, and anion vacancies' 0.6 eV; formation energies were 0.5 eV off for Schottky and Frenkel pairs, nearly all in halides, and a like calculation of neutral oxygen vacancies was 0.8 eV off."}}, "run_times": {"this_property": ["Our DFT code, r²SCAN single point (24 atoms, 16 k-points): 16 s on 4 vCPUs (AMD EPYC).", "Our DFT code, r²SCAN single point (24 atoms, 60 k-points): 18 s on 16 vCPUs (AMD EPYC).", "Our DFT code, r²SCAN single point with band energies, 3 runs (24 atoms, 16 k-points): from 12 s (bands at 19 k-points) to 35 s (bands at 48 k-points) on 16 vCPUs (AMD EPYC), summing to 64 s.", "Our DFT code, HSE06 single point with band energies (24 atoms, 20 k-points, bands at 3 k-points): 5.0 min on 32 vCPUs (Intel Xeon).", "Our DFT code, r²SCAN single point with band energies (24 atoms, 54 k-points, bands at 4 k-points): 11 s on 16 vCPUs (AMD EPYC).", "Our DFT code, r²SCAN DFPT Γ-point phonons, permittivity and Born charges with their ground state (24 atoms, 30 k-points, further k-points of its own for the field's response): 2.4 min on 16 vCPUs (AMD EPYC).", "pydefect, finite-size charge corrections, 28 runs: 2 to 3 s each on 4 vCPUs, summing to 70 s.", "Its runs, timed or not, include those on the perfect crystal, and any on an element, but not those behind its hull of competing phases."]}}